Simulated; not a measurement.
{"formula": "MgNi3B", "space_group": "Pm-3m", "property": "relaxed structure and formation energy", "method": {"name": "r²SCAN", "program": "dft", "known_error": "On magnetic metals in our tests, it missed measured formation enthalpies by 0.08 eV per atom and volumes by 2% on average. Its competing phases and elements may have used any of our builds. Put on one zero, their energies agreed within 0.13 meV per atom in nine of ten, but about one magnetic run in fifty ended in another state."}, "notes": ["A learned potential took the relaxation's first steps, and DFT finished it. No distortion of lower symmetry was looked for, except any that an order of spins or orbitals brings, so the crystal may be unstable against one.", "The hull is built from a list of measured and predicted phases of these elements, in the same method. Most of those were relaxed by a learned potential and then loosely by DFT, which in a few left the potential's cell as it was.", "In our tests the cohesive energies of 22 transition metals missed by 0.4 eV per atom on average, and a compound carries its elements' errors in proportion.", "The states at the Fermi level are averaged over about 0.1 eV.", "The formation energy is relative to hcp Mg, ferromagnetic fcc Ni and α-rhombohedral B.", "Our list of phases has no other structure of this formula, so none was compared.", "The relaxed crystal is itself among the listed phases, one from the Materials Project."], "caution": "Some of these results are doubtful; see the notes after them.", "values": {"formation_energy_eV_per_atom": -0.233, "energy_above_hull_meV_per_atom": 74, "cohesive_energy_eV_per_atom": 4.6, "band_gap_eV": 0.0, "states_at_fermi_level_per_eV_per_atom": 0.63, "unenhanced_sommerfeld_coefficient_mJ_per_K2_per_mol_of_atoms": 1.49, "density_g_per_cm3": 6.26, "volume_Å3_per_atom": 11.2, "magnetic_order": "ferromagnetic", "kind_of_order_is_decided_in_this_method": false, "net_moment_μB_per_formula_unit": 0.55, "dimensions_of_bonding": 3, "is_polar": false, "nearest_neighbours_Å": {"Ni–B": 1.91, "Mg–Ni": 2.71}, "neighbours": {"Mg": "12 Ni at 2.71 Å [cuboctahedron]", "Ni": "2 B at 1.91 Å (180° apart), 4 Mg at 2.71 Å and 8 Ni at 2.71 Å", "B": "6 Ni at 1.91 Å [BNi₆ octahedron]"}, "shortest_distances_of_other_pairs_Å": {"Mg–Mg": 3.83}, "lowest_mixture_of_other_formulas": [{"formula": "Mg3Ni7B2", "space_group": "R-3m", "share_of_atoms": 0.6, "formation_energy_eV_per_atom": -0.296, "structure_is_by_analogy": true}, {"formula": "Mg3Ni20B6", "space_group": "Fm-3m", "share_of_atoms": 0.264, "formation_energy_eV_per_atom": -0.289, "structure_is_from": "the Materials Project"}, {"formula": "MgNi3B2", "space_group": "P6_422", "share_of_atoms": 0.136, "formation_energy_eV_per_atom": -0.393, "structure_is_from": "the Materials Project"}], "energy_above_that_mixture_meV_per_atom": 74}, "structure": {"cell": {"a": 3.826}, "sites": [["Mg", "1a", 0, 0, 0], ["Ni", "3c", 0, 0.5, 0.5], ["B", "1b", 0.5, 0.5, 0.5]], "relaxed_in": "r²SCAN", "before_relaxation": {"source": "a calculated one from the Materials Project", "space_group": "Pm-3m", "cell": {"a": 3.862}, "sites": [["Mg", "1a", 0, 0, 0], ["Ni", "3c", 0, 0.5, 0.5], ["B", "1b", 0.5, 0.5, 0.5]]}}, "notes_on_the_results": {"notes": ["The magnetic order is undecided, since the lowest states are too close to rank with confidence. DFT often gives a metal weak moments that the real one lacks, so this one's may not be real."]}, "run_times": {"relaxation_and_ground_state": ["The learned potential PET-OMat, first guess at the structure, which DFT may not use (5 atoms): 15 s on 4 vCPUs (AMD EPYC).", "r²SCAN single point, 15 runs: from 2 s (5 atoms, 9×9×9 k-mesh, spin-polarised, light settings) to 14 s (5 atoms, 1,458 k-points, spin-polarised) on 4 vCPUs, summing to 2.0 min.", "r²SCAN relaxation (5 atoms, 686 k-points, 5 steps): 11 s on 4 vCPUs (Intel Xeon Platinum 8259CL).", "r²SCAN single point with band energies (5 atoms, 1,458 k-points, bands at 140 k-points, spin-polarised): 28 s on 4 vCPUs (Intel Xeon Platinum 8375C).", "Together these used 12 vCPU-minutes."]}}